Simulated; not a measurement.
{"formula": "CsLaCuCl5", "space_group": "C2/c", "property": "effective masses", "method": {"name": "r²SCAN+rVV10 without spin–orbit coupling or phonons, as the bare bands' conductivity masses, averaged over each edge's carriers at 300 K", "program": "The DFT code and BoltzTraP2 26.3.1"}, "notes": ["A carrier's mass is the harmonic mean over directions.", "The distance to the next band is the least at one k-point, among the states within 0.1 eV of the edge.", "A density-of-states mass gives the effective density of states at 300 K, and can lie under the conductivity mass where a band isn't parabolic.", "Values are capped at 50 mₑ. A heavier mass is only rough, and the interpolation's noise can make it far too light.", "The remaining notes are on the crystal's structure and ground state.", "r²SCAN binds monovalent Cu in halides too weakly against divalent Cu and the metal, by 0.3 to 0.5 eV for each Cu atom in our tests against measurement. So it makes the real CuCl, CuBr and CuI unstable, and halides with less Cu too stable.", "r²SCAN+rVV10 puts Cu's and Ag's filled d levels too high, so such a compound's gap is typically 1 to 2 eV too narrow, and can close."], "caution": "Some of these results are doubtful; see the notes after them.", "structure": {"cell": {"a": 8.931, "b": 12.105, "c": 10.185, "beta": 110.52}, "sites": [["Cs", "4e", 0, 0.3608, 0.25], ["La", "4a", 0, 0, 0], ["Cu", "4e", 0, 0.6878, 0.25], ["Cl", "4e", 0, 0.0879, 0.25], ["Cl", "8f", 0.1081, 0.2071, 0.6146], ["Cl", "8f", 0.1897, 0.4145, 0.9269]], "relaxed_in": "r²SCAN+rVV10", "starting_structure": "a calculated one from the Alexandria database"}, "values": {"electron_mass_mₑ": "over 50", "electron_masses_by_direction_mₑ": {"along c": 38, "along b": "over 50", "normal to the bc plane": "over 50"}, "electron_density_of_states_mass_mₑ": 41, "effective_density_of_conduction_states_at_300_K_per_cm3": 6.7e+21, "conduction_bottom_at": "Γ", "distance_to_the_next_conduction_band_eV": 0.0, "hole_mass_mₑ": 18, "hole_masses_by_direction_mₑ": {"along b": 13, "normal to the bc plane": 14, "along c": 48}, "hole_density_of_states_mass_mₑ": 19, "effective_density_of_valence_states_at_300_K_per_cm3": 2.1e+21, "valence_top_at": "Γ", "distance_to_the_next_valence_band_eV": 0.0}, "ground_state": {"method": "r²SCAN+rVV10", "program": "dft", "energy_above_hull_meV_per_atom": 107, "magnetic_order": "none"}, "notes_on_the_results": {"notes": ["Electrons, whose edge lies at Γ: 38.0 mₑ along c, 290 along b and 310 normal to the bc plane, with a harmonic mean of 91. Their density-of-states mass, with all bands and valleys, is 41.4 mₑ. Two bands meet at the edge, to within 5 meV.", "A check of the slopes at some points suggests that the interpolation makes the electrons about 11% too heavy."], "on_the_method": {"known_error": "We have no test on bands as narrow as its electrons' and holes', whose masses depend strongly on the functional, and whose real carriers often hop as small polarons."}}, "run_times": {"this_property": ["r²SCAN+rVV10 single point with band energies, 5 runs (16 atoms, 3×3×3 k-mesh): from 8 s (bands at 12 k-points) to 95 s (bands at 320 k-points) on 16 vCPUs (Intel Xeon), summing to 3.1 min.", "BoltzTraP2, band interpolation and Boltzmann transport (16 atoms, 26 bands, 266 irreducible k-points): 7 s on 4 vCPUs (AMD EPYC).", "Together these used 51 vCPU-minutes."]}}